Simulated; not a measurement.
{"formula": "LaRu4Sb12", "space_group": "Im-3", "property": "the elastic constants, and the bulk, shear and Young's moduli", "method": {"name": "small strains, starting from the crystal as relaxed in rev-vdW-DF2", "program": "VASP 6.6.1", "run_in": "rev-vdW-DF2", "as_run": ["VASP strained the relaxed crystal, in rev-vdW-DF2."], "in_general": "The cell is strained slightly along each independent direction, its atoms are relaxed, and the elastic constants are read from the stresses, in the ground state's own method and magnetic order. The moduli are Hill's means for a dense polycrystal at 0 K. They say how a perfect crystal gives at first, and nothing of when it yields or breaks. Our DFT code, VASP or ABINIT gives the forces and stresses, and our own scripts fit the constants to them. Outside our DFT code they also relax the atoms, and they correct VASP's stress for its cutoff."}, "notes": ["VASP strained the relaxed crystal, in rev-vdW-DF2."], "values": {"bulk_modulus_in_GPa": 98, "shear_modulus_in_GPa": 51, "Young's_modulus_in_GPa": 130}, "structure": {"cell": {"a": 9.353}, "sites": [["La", "2a", 0, 0, 0], ["Ru", "8c", 0.25, 0.25, 0.25], ["Sb", "24g", 0, 0.1583, 0.3404]], "relaxed_in": "rev-vdW-DF2", "starting_structure": "a calculated one from the Materials Project"}, "notes_on_the_results": {"notes": ["Elastic constants in GPa (atoms relaxed under strains of about 2%): C₁₁ = 196, C₁₂ = 48.9, C₄₄ = 39.3.", "A polycrystal, by Hill's mean: bulk modulus 97.9 GPa, shear modulus 50.6 GPa, Young's modulus 130 GPa, Poisson's ratio 0.28."]}, "run_times": {"this_calculation": ["The learned potential PET-OMat, finite-difference Hessian to precondition DFT's relaxation, 2 runs (17 atoms): 11 to 12 s each on 4 vCPUs (AMD EPYC).", "VASP, rev-vdW-DF2 relaxation in a fixed cell for the elastic constants, 2 runs (17 atoms, 7×7×7 k-mesh, 3 steps): 50 to 65 min each on 32 vCPUs.", "Together these used 61 vCPU-hours."]}}